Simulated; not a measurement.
{"formula": "Sr2La2Cr3MoO12", "space_group": "C2/m", "property": "dielectric response", "method": {"name": "r²SCAN+U (U = 1 eV on Cr and 2.7 eV on Mo) finite displacements for the vibrations and the Born charges, by forces and Berry phases, and HSE06 perturbation theory for the electronic permittivity, at 0 K, in its magnetic order", "program": "dft", "known_error": "In our tests of this method on magnetic insulators in which HSE06 gave a value, most of them with a U, the electronic permittivity was typically 5% from the measured one (12 crystals, whose mean errors reached 10%), and the static one typically 7% (15, many measured at room temperature, whose mean errors reached 21%), but no tested crystal had a moment on a 4d or 5d metal."}, "notes": ["Perturbation theory here doesn't take r²SCAN with spin, so the electronic permittivity is HSE06's, on the same structure.", "The indices and the reflectance, at normal incidence, hold well below the gap and above the vibrations, and the polarisability is by Clausius and Mossotti's relation. A single permittivity is a mean over directions, and the single index and the reflectance follow from the mean electronic permittivity. The principal indices are listed lowest first, and the birefringence is their spread.", "Tensors have x along a and y in the plane of a and b, and a Born tensor is that of the atom at its site's listed position, with a row for each direction of the field. An element's sites are numbered in the structure's order.", "The listed frequencies are harmonic, at Γ and transverse, with each degenerate set given once. Stability away from Γ wasn't calculated.", "The remaining notes are on the crystal's structure and ground state.", "The gap in r²SCAN+U may be too narrow, but a U on Mo or W can also open a gap in a crystal that is really a metal.", "r²SCAN+U can choose the wrong magnetic order, or give one to a crystal that really has none."], "caution": "Some of these results are doubtful; see the notes after them.", "values": {"static_permittivity": 23.0, "electronic_permittivity": 5.06, "ionic_permittivity": 17.9, "refractive_index": 2.25, "principal_refractive_indices": [2.221, 2.251, 2.278], "birefringence": 0.057, "reflectance_below_the_gap": 0.148, "electronic_polarisability_Å3_per_formula_unit": 32.7, "static_permittivity_tensor": [[21.6, 0, -2.0], [0, 23.6, 0], [-2.0, 0, 23.7]], "electronic_permittivity_tensor": [[5.07, 0, 0.01], [0, 4.93, 0], [0.01, 0, 5.19]], "born_charges_e": [{"site": "Sr", "mean": 2.59, "tensor": [[2.62, 0, 0.13], [0, 2.7, 0], [-0.02, 0, 2.46]]}, {"site": "La", "mean": 4.32, "tensor": [[4.31, 0, 0.1], [0, 4.0, 0], [0.18, 0, 4.64]]}, {"site": "Cr1", "mean": 3.59, "tensor": [[3.55, 0, 0.08], [0, 3.89, 0], [-0.04, 0, 3.32]]}, {"site": "Cr2", "mean": 3.81, "tensor": [[3.86, 0, 0.03], [0, 3.74, 0], [0.25, 0, 3.83]]}, {"site": "Mo", "mean": 7.03, "tensor": [[7.45, 0, 0.11], [0, 6.02, 0], [-0.8, 0, 7.62]]}, {"site": "O1", "mean": -2.67, "tensor": [[-3.23, 0, 0.66], [0, -2.0, 0], [0.59, 0, -2.77]]}, {"site": "O2", "mean": -2.72, "tensor": [[-3.99, 0, 1.17], [0, -1.57, 0], [1.46, 0, -2.59]]}, {"site": "O3", "mean": -2.63, "tensor": [[-2.44, -0.32, -0.42], [-0.34, -2.92, -0.72], [-0.5, -0.75, -2.53]]}, {"site": "O4", "mean": -2.69, "tensor": [[-2.1, 0.89, -0.68], [0.8, -2.99, 1.23], [-0.52, 1.05, -2.99]]}], "infrared_active_frequencies_cm-1": [96, 103, 112, 152, 152, 173, 176, 205, 213, 259, 267, 288, 320, 322, 345, 349, 351, 354, 357, 371, 375, 385, 394, 486, 552, 570, 581, 585, 602, 760], "permittivity_that_each_adds": [0.38, 0.76, 0.87, 2.54, 2.92, 0.15, 1.94, 0.04, 0.16, 0.15, 0.03, 0.0, 0.77, 0.1, 0.34, 1.13, 0.55, 0.79, 1.09, 0.26, 0.1, 0.68, 0.02, 0.07, 0.77, 0.54, 0.01, 0.71, 0.04, 0.02], "other_optical_frequencies_cm-1": [59, 76, 99, 110, 126, 135, 142, 147, 175, 209, 216, 234, 287, 319, 358, 378, 378, 383, 403, 428, 479, 579, 601, 623, 628, 742, 806], "highest_polar_longitudinal_frequency_cm-1": 784}, "structure": {"cell": {"a": 9.51, "b": 5.531, "c": 9.539, "beta": 108.16}, "sites": [["Sr", "4i", 0.1213, 0, 0.3649], ["La", "4i", 0.3765, 0, 0.1199], ["Cr", "2a", 0, 0, 0], ["Cr", "4i", 0.2516, 0, 0.7529], ["Mo", "2d", 0, 0.5, 0.5], ["O", "4i", 0.1584, 0, 0.9074], ["O", "4i", 0.352, 0, 0.5952], ["O", "8j", 0.1059, 0.2566, 0.1371], ["O", "8j", 0.1128, 0.2545, 0.6454]], "relaxed_in": "r²SCAN+U (U = 1 eV on Cr and 2.7 eV on Mo)", "starting_structure": "a calculated one from the Materials Project"}, "ground_state": {"method": "r²SCAN+U", "program": "dft", "energy_above_hull_meV_per_atom": 6, "magnetic_order": "ferrimagnetic"}, "notes_on_the_results": {"notes": ["Of the 17.9 that the ions add to the mean permittivity, 2.92 comes from the vibration at 152 cm⁻¹ (kinetic energy 51% Sr, 29% O and 15% Cr), 2.54 from that at 152 cm⁻¹ (46% Sr, 22% O and 14% Cr) and 1.94 from that at 176 cm⁻¹ (29% Sr, 22% O, 21% La, 17% Cr and 11% Mo). The lowest vibration that adds 0.1 or more is at 96 cm⁻¹ (40% Sr, 33% La and 15% O), and adds 0.38. The polar vibrations' mean frequency, weighted by what each adds and taken over inverse squares, is 181 cm⁻¹.", "The lowest optical vibration's kinetic energy is 71% O and 28% La, and the highest one's 99% O.", "Where the gap without exact exchange is narrow or closed, as it is here, HSE06's electronic permittivity can be far off.", "The structure's symmetry forbids piezoelectricity.", "For comparison, the crystal was relaxed again and calculated wholly in PBEsol, with a U of 2.8 eV on Cr and 4.38 eV on Mo. Its volume there is 1.6% smaller. Its gap on the k-mesh is then 1.05 eV. That gives a mean electronic permittivity of 6.18 and a static one of 23.9, with the lowest vibration at 55 cm⁻¹. That relaxation, and any run in PBEsol with phonons or Berry phases, count in this record's times, but not in its values."]}, "run_times": {"this_property": ["r²SCAN+U finite-difference Γ-point phonons with their ground state (20 atoms, 108 k-points, spin-polarised): 24 min on 16 vCPUs (Intel Xeon).", "r²SCAN+U single point with Berry-phase polarisation, 37 runs (20 atoms, 196 k-points, spin-polarised): 23 s to 4.5 min each on 16 vCPUs (Intel Xeon), summing to 64 min.", "HSE06 single point (20 atoms, 32 k-points, spin-polarised): 4.8 min on 16 vCPUs (Intel Xeon).", "HSE06 DFPT permittivity and Born charges with their ground state (20 atoms, 32 k-points, further k-points of its own for the field's response, spin-polarised): 10 min on 32 vCPUs (Intel Xeon).", "PBEsol+U single point, 4 runs (20 atoms, spin-polarised): from 21 s (32 k-points) to 31 s (24 k-points, light settings) on 4 vCPUs (Intel Xeon), summing to 1.7 min.", "PBEsol+U single point (20 atoms, 196 k-points, spin-polarised): 24 s on 16 vCPUs (Intel Xeon).", "PBEsol+U search for the lowest filling of the orbitals, 2 runs (20 atoms, 15 k-points, spin-polarised, light settings): 26 s to 4.0 min each on 4 vCPUs (Intel Xeon).", "PBEsol+U relaxation (20 atoms, 32 k-points, spin-polarised, 8 steps): 22 s on 16 vCPUs (Intel Xeon).", "PBEsol+U single point with band energies, 2 runs (20 atoms, 196 k-points, spin-polarised): 35 s (bands at 13 k-points) and 3.4 min (bands at 80 k-points) on 16 vCPUs (Intel Xeon).", "PBEsol+U DFPT Γ-point phonons, permittivity and Born charges with their ground state (20 atoms, 108 k-points, further k-points of its own for the field's response, spin-polarised): 4.3 min on 16 vCPUs (Intel Xeon).", "Together these used 33 vCPU-hours."]}}